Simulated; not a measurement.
{"formula": "CsRb2BO3", "space_group": "Pmmn", "property": "refractive index and optical absorption", "method": {"name": "r²SCAN by independent particles, moved to HSE06's gap, without excitons, local fields, phonons or spin–orbit coupling", "program": "dft", "known_error": "In our tests on 54 crystals with direct gaps over 1.2 eV, it missed the refractive index measured below the gap by 3% on average, while Abbe numbers were about a quarter too high, and absorption near the edge was often only half the measured."}, "notes": ["The onsets share the error of HSE06's gap. In our tests on 150 semiconductors to which it gave 1 to 4 eV, HSE06 missed the measured gap by 0.3 eV on average, and was up to about 1 eV too narrow in ionic ones.", "The remaining notes are on the crystal's structure and ground state.", "The gap in r²SCAN is typically 20 to 30% too narrow, by our tests."], "structure": {"origin_choice": 2, "cell": {"a": 6.247, "b": 7.112, "c": 6.432}, "sites": [["Cs", "2a", 0.25, 0.25, 0.0786], ["Rb", "4e", 0.25, 0.5186, 0.6233], ["B", "2b", 0.25, 0.75, 0.1825], ["O", "2b", 0.25, 0.75, 0.9668], ["O", "4f", 0.5575, 0.25, 0.7064]], "relaxed_in": "r²SCAN", "starting_structure": "a calculated one, made by putting other elements into a structure from the Materials Project or the Crystallography Open Database and relaxing it with the learned potential PET-OMat"}, "values": {"refractive_index_at_long_wavelengths": 1.65, "electronic_permittivity": 2.74, "refractive_index_at_589_nm": 1.68, "refractive_index_at_589_nm_by_polarisation": {"along a": 1.68, "along b": 1.64, "along c": 1.7}, "birefringence_at_long_wavelengths": 0.051, "birefringence_at_589_nm": 0.058, "abbe_number": 42, "onset_of_direct_absorption_at_1_per_μm_eV": 4.86, "onset_above_band_gap_eV": 0.88, "onset_of_direct_absorption_at_10_per_μm_eV": 5.52, "direct_absorption_at_589_nm_per_μm": 0, "efficiency_of_an_ideal_solar_cell_0.5_μm_thick_by_direct_absorption_percent": 0.0}, "ground_state": {"method": "r²SCAN", "program": "dft", "energy_above_hull_meV_per_atom": 18, "magnetic_order": "none"}, "notes_on_the_results": {"notes": ["Every transition is moved up by 0.91 eV, which makes the least direct gap 4.03 eV, as in HSE06. The band gap in HSE06 is 3.98 eV, and without phonons nothing is absorbed between the two.", "The transition across r²SCAN's least direct gap, at Γ, is forbidden or nearly so: its Kane energy 2|p|²/m is under 0.01 eV. The first transition at that point whose mean Kane energy is 1 eV or more lies 1.22 eV higher.", "Direct absorption that is under 1 per μm, but can still matter in a thick piece, begins at the least direct gap of 4.03 eV.", "Some polarisation reaches 1 per μm at 4.82 eV, and at 5.45 eV all of them do, a spread of 0.64 eV. By axis, it is first reached at 4.82 eV along a, 5.45 eV along b and 4.84 eV along c.", "Up to 11 eV, the mean ε₂, smoothed by 0.1 eV, has peaks of 1.9 at 7.1 eV, 2.3 at 9.3 eV and 2.4 at 10.0 eV."]}, "run_times": {"this_property": ["HSE06 single point with band energies (14 atoms, 3×3×3 k-mesh, bands at 7 k-points): 10 s on 16 vCPUs (AMD EPYC).", "r²SCAN single point with independent-particle optics (14 atoms, 72 k-points, 36-point k-mesh for the optics, 103 bands, k·p interpolation between the k-points): 34 s on 4 vCPUs (AMD EPYC).", "r²SCAN single point with independent-particle optics (14 atoms, 72 k-points, 1 k-point for the optics, 26 empty bands): 12 s on 4 vCPUs (AMD EPYC).", "Together these used 5.7 vCPU-minutes."]}}